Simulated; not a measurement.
{"property": "adsorption energy", "adsorbate": "Hf(OtBu)4", "adsorbate_name": "tetrakis(tert-butoxo)hafnium", "adsorbate_formula": "C16H36HfO4", "surface": "bare Cu(111)", "series": ["Adsorption of compounds of Hf on bare Cu(111), changing the ligands", "Adsorption of the compounds M(OtBu)4 on bare Cu(111), changing the central atom M", "Adsorption of Hf(OtBu)4 on the close-packed faces of bare metals, changing the metal", "Adsorption of Hf(OtBu)4 on the metals, nitrides and oxides that meet in selective deposition, changing the surface"], "definition": "The energy of the slab with one adsorbate, less those of the relaxed clean slab and the free adsorbate, so that a negative one means binding. It has no zero-point, thermal or spin–orbit term.", "method": "Plane-wave PAW DFT, with a dipole correction and Gaussian smearing of 0.2 eV, extrapolated to none. r²SCAN+rVV10 relaxed the slabs at a cutoff of 570 eV with a shifted 2×2 mesh, and their energies are single points with a shifted 3×3 mesh. rev-vdW-DF2 and vdW-DF2 each relaxed the lowest structure and its references again, with no search of its own (so a looser form may be lower in it) and with the slab scaled to its own lattice, at 510 eV (570 for vdW-DF2). The free adsorbate is in a box, at Γ with 0.01 eV of smearing, relaxed from a conformer that the learned potential OrbMol chose. The DFT code's cutoffs are the middle of a smooth edge, and its single points have its search for lower electronic states. The slab's runs have no spin.", "slab": "The slab was cut from the bulk crystal, with 4 atomic layers. The lowest 2 are held at the bulk's places. Its pattern was then repeated in a wider cell. Its cell has 108 Cu, and one adsorbate on one side, which is 0.67 per nm².", "search": "The learned potential PET-MAD with D3 and another learned potential proposed poses from 240 starts and 48 further moves. DFT took a few steps in 10 trials, and went on to relax 4. The search was for the whole molecule, and didn't look for its reactions, whose products may lie much lower. Starts were put in contact, so a barrier may lie between the gas and a structure here.", "known_errors": "Against 16 measured energies of NH₃ and small organic molecules on Cu, Ag, Au and Pt, r²SCAN+rVV10 failed our check. It missed them by 0.22 eV on average (31% of their mean), always binding too strongly, and changes between like cases by 0.22 eV (42%). The other methods' errors in the energies were 11% in rev-vdW-DF2, 34% in vdW-DF2 and 55% in RPBE (4 cases). None of those adsorbates had Hf. Against the RPA on its own structures, on Cu, Ru, Mo and TiN, r²SCAN+rVV10 bound molecules more strongly by 0.42 eV on average (44%, in 38 cases), and atoms and radicals by 0.45 eV (12%, in 17). rev-vdW-DF2 did so by 21% and 13%. In 70 random cases, two searches that were at least as thorough as this one differed by over 0.05 eV in five (by up to 1.2 eV, or about 50%), and in a sixth only one of them found a minimum with the molecule whole. So a lower structure is missed in a few per cent or more. In 25 cases, 1.3 to 2 times the area moved the energy by 0.02 eV on average (1%), and 0.19 at most. On ten metallic faces two more held layers moved CO's and O's energies by 0.06 eV on average (2%), and by 0.13 at most.", "adsorption_energy_eV": {"r²SCAN+rVV10": -1.63, "rev-vdW-DF2": -0.95, "vdW-DF2": -0.29}, "agreement": "The 3 functionals agree on the sign. They span 1.34 eV, or 82% of r²SCAN+rVV10's value.", "log10_of_the_desorption_rate_per_s": {"about": "Only an estimate, which takes the binding energy for the barrier. Its prefactor of 1e16 per second is assumed, and could be off by two or three powers of ten. Each 0.1 eV of error in the energy is about another, and r²SCAN+rVV10 mostly binds too strongly, so the true rate is probably higher, and may lie outside the range. A reaction may come first.", "150 °C": {"r²SCAN+rVV10": -3, "range_over_the_functionals": [-3, 13]}, "300 °C": {"r²SCAN+rVV10": 2, "range_over_the_functionals": [2, 13]}}, "in_r²SCAN+rVV10": {"geometry": {"about": "A bond here is a distance within 0.4 Å of the sum of two covalent radii, or 0.3 Å with H.", "binding": "Its Hf is bonded to 2 Cu of the surface; 2 of its O are each bonded to 1 Cu of the surface.", "bonds_to_the_surface": {"adsorbate Hf (which had bonds to 4 O) to surface Cu": {"ang": [2.94, 2.94], "bond_index_ICOBI": [0.22, 0.22]}, "adsorbate O (which had bonds to 1 C and 1 Hf) to surface Cu": {"ang": [2.05, 2.05], "bond_index_ICOBI": [0.16, 0.16]}}, "height_of_its_lowest_O_over_the_outermost_Cu_ang": 2.29, "its_most_changed_bonds_free_and_adsorbed_ang": {"Hf–O": [[1.92, 2.111], [1.919, 2.11], [1.919, 1.915], [1.919, 1.915]], "C–O": [[1.41, 1.446], [1.412, 1.446], [1.412, 1.424], [1.412, 1.424]], "C–H": [[1.091, 1.103], [1.091, 1.103], [1.091, 1.103], [1.091, 1.103]]}, "largest_move_in_the_slab_but_for_H_ang": {"Cu": 0.24}, "shortest_distance_to_its_periodic_images_ang": 3.47}, "parts_of_the_energy_eV": {"straining_the_slab": 0.25, "straining_the_adsorbate": 2.2, "between_its_periodic_images_without_the_slab": -0.06, "joining_the_two_in_those_shapes": -4.02}, "rVV10's_term_within_the_whole_eV": -1.57, "bader_charges_e": {"net_on_the_adsorbate's_atoms": -0.1, "at_its_closest_bonds_before_and_after": {"adsorbate Hf (which had bonds to 4 O)": [2.64, 2.55], "adsorbate O (which had bonds to 1 C and 1 Hf)": [-1.26, -1.21], "surface Cu": [-0.03, -0.2]}}, "dipole_of_the_free_adsorbate_debye": 0.23, "work_function_clean_and_covered_eV": [4.94, 3.75], "d_band_centre_of_the_clean_site_from_the_fermi_level_eV": {"Cu": -2.6}, "other_relaxed_structures": [{"binding": "Its Hf is bonded to 2 Cu of the surface; 2 of its O are each bonded to 1 Cu of the surface.", "closest_bonds": ["adsorbate Hf (which had bonds to 4 O) to surface Cu, 2.92 Å", "adsorbate Hf (which had bonds to 4 O) to surface Cu, 2.92 Å"], "energy_from_the_same_zero_eV": -1.59}, {"binding": "Its Hf is bonded to 1 Cu of the surface; 2 of its O are each bonded to 1 Cu of the surface.", "closest_bonds": ["adsorbate Hf (which had bonds to 4 O) to surface Cu, 2.69 Å", "adsorbate O (which had bonds to 1 C and 1 Hf) to surface Cu, 2.07 Å"], "energy_from_the_same_zero_eV": -1.55}, {"binding": "No atom of it is within bonding distance of the surface, and it has no ordinary hydrogen bond.", "energy_from_the_same_zero_eV": -1.2}], "structure": {"about": "In Å, from the slab's nearest atom, with z along the outward normal.", "cell_ang": [[13.081, 0.0, 0.0], [-6.541, 11.329, 0.0], [0.0, 0.0, 30.0]], "adsorbate": ["Hf 2.17 0.00 2.39", "C 2.11 2.75 5.54", "C 2.11 2.90 4.02", "C 3.33 3.69 3.56", "C 0.84 3.60 3.56", "O 2.15 1.60 3.43", "H 2.08 3.73 6.02", "H 1.25 2.17 5.88", "H 3.02 2.24 5.88", "H 4.25 3.24 3.96", "H 3.27 4.72 3.91", "H 3.38 3.70 2.47", "H 0.78 3.60 2.47", "H 0.82 4.64 3.91", "H -0.05 3.10 3.96", "C 4.87 0.05 4.40", "C 5.38 0.07 2.96", "C 6.27 -1.15 2.73", "C 6.18 1.34 2.73", "O 4.26 0.02 2.05", "H 4.29 -0.85 4.58", "H 5.71 0.07 5.09", "H 4.23 0.91 4.59", "H 7.04 -1.23 3.50", "H 5.69 -2.07 2.71", "H 6.81 -1.06 1.77", "H 6.73 1.29 1.78", "H 5.53 2.21 2.69", "H 6.93 1.48 3.51", "C 3.51 -3.61 3.56", "C 2.24 -2.90 4.02", "C 1.01 -3.69 3.57", "C 2.23 -2.75 5.54", "O 2.19 -1.60 3.43", "H 3.52 -4.64 3.90", "H 3.56 -3.61 2.47", "H 4.39 -3.11 3.96", "H 0.96 -3.70 2.47", "H 0.10 -3.24 3.96", "H 1.07 -4.72 3.92", "H 2.27 -3.73 6.02", "H 3.10 -2.17 5.88", "H 1.33 -2.24 5.88", "C -0.52 -0.05 4.40", "C -1.04 -0.07 2.96", "C -1.92 1.15 2.73", "C -1.83 -1.34 2.73", "O 0.09 -0.02 2.05", "H -1.37 -0.07 5.09", "H 0.11 -0.91 4.59", "H 0.06 0.85 4.59", "H -2.69 1.23 3.50", "H -2.46 1.06 1.77", "H -1.34 2.07 2.71", "H -2.58 -1.48 3.51", "H -1.18 -2.21 2.69", "H -2.39 -1.29 1.77"], "nearest_atoms_of_the_slab": ["Cu 0.00 0.00 0.00", "Cu 4.35 0.00 0.00", "Cu 6.55 1.28 -0.28", "Cu -2.20 -1.27 -0.28", "Cu 6.54 -1.28 -0.27", "Cu -2.20 1.27 -0.28", "Cu 2.17 -1.26 -0.27", "Cu 2.17 1.26 -0.27", "Cu 2.18 3.78 -0.24", "Cu 2.18 -3.78 -0.24", "Cu 8.71 0.00 -0.29", "Cu 0.01 2.55 -0.25", "Cu 4.35 -2.54 -0.25", "Cu -4.37 -2.54 -0.27", "Cu 8.72 2.54 -0.27", "Cu 0.01 -2.54 -0.25", "Cu 4.35 2.54 -0.25", "Cu 4.35 -5.04 -0.24", "Cu -0.01 5.04 -0.24", "Cu 0.00 -5.04 -0.24", "Cu 4.35 5.04 -0.24", "Cu -2.18 -3.79 -0.26", "Cu 6.54 3.80 -0.26", "Cu -2.18 3.79 -0.25", "Cu 6.54 -3.79 -0.25"]}}, "as_the_other_functionals_relaxed_it": {"rev-vdW-DF2": {"lattice_longer_by_percent": 1.3, "bond_from_its_Hf_to_Cu_ang": 2.98}, "vdW-DF2": {"lattice_longer_by_percent": 5.4, "bond_from_its_Hf_to_Cu_ang": 3.14}}, "orbital_levels_from_the_vacuum_eV": {"about": "An empty level within 1.2 eV of the vacuum is left out.", "r²SCAN+rVV10": {"free_adsorbate": {"highest_filled": -6.15}}}, "runs_below": "They are those on the slab with its adsorbate, and any that ran out of memory. The references' had like inputs, and are left out with their warnings. The first steps were stopped after six on purpose, which the DFT code can call a failure.", "run_times": ["relaxations with a learned potential, and not DFT (165 atoms): 65 s on one shared H100.", "search for poses with the learned potential PET-MAD-S 1.6.0 and D3 (165 atoms): 2,127 s on 16 vCPUs (Intel Xeon).", "run in the DFT code that needed more memory, 10 runs: 52 to 340 s each on 8 vCPUs (AMD EPYC).", "r²SCAN+rVV10 first steps from several poses in the DFT code, 3 runs (165 atoms): 930 to 3,911 s each on 16 vCPUs (AMD EPYC, Intel Xeon).", "r²SCAN+rVV10 relaxation, 4 runs (165 atoms): 188 to 476 s each on 16 vCPUs (AMD EPYC, Intel Xeon).", "run in the DFT code that needed more memory: 938 s on 16 vCPUs (AMD EPYC).", "r²SCAN+rVV10 single point (165 atoms): 727 s on 32 vCPUs (AMD EPYC).", "r²SCAN+rVV10 single point, 3 runs (165 atoms): 881 to 956 s each on 16 vCPUs (AMD EPYC).", "rev-vdW-DF2 relaxation (165 atoms): 975 s on 16 vCPUs (AMD EPYC).", "rev-vdW-DF2 single point (165 atoms): 175 s on 32 vCPUs (AMD EPYC).", "vdW-DF2 relaxation (165 atoms): 670 s on 16 vCPUs (AMD EPYC).", "vdW-DF2 single point (165 atoms): 174 s on 32 vCPUs (Intel Xeon)."]}